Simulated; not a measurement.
{"formula": "Ti2VO5", "space_group": "C2/c", "property": "surface energy and band edges", "of": {"face": "(1 3 2)", "termination": "Ti2VO5, with Ti2VO5 at 1.46 Å beneath it as cut"}, "method": {"name": "r²SCAN+U (U = 1.4 eV on Ti and 1 eV on V) on a slab, with HSE06 for the band edges that are marked so", "program": "dft", "known_error": "Magnets with a gap are untested, and on ten faces of other crystals ionisation energies were on average 0.8 eV too low in r²SCAN and 0.4 eV off in HSE06, and up to 1.7 and 1.1 too low. No slab in those tests had a U."}, "notes": ["The slab was started in the crystal's magnetic order, and no other was tried at the face.", "The moments are sizes, for each element's outermost atoms, however deep those lie. Each is within a sphere whose radius is about 0.4 of its atom's shortest bond, so a change in that bond at the face changes the value by that alone.", "The cut breaks 13.7 Ti–O (1.83 to 2.23 Å) and 6.8 V–O (2.08 to 2.10 Å) bonds per nm², for the two new faces together.", "With a U, the d or f electrons at a face may have several states, and no other was sought.", "The slab is bare and stoichiometric. A learned potential (PET-OMat) chose its cut and starting positions, from which r²SCAN+U relaxed it, with its middle held. A reconstruction may have been missed.", "The remaining notes are on the crystal's structure and ground state.", "In our tests on oxides, the gap in r²SCAN with a U missed measured ones by 0.5 eV on average, and was about as often too wide as too narrow.", "r²SCAN+U can choose the wrong magnetic order, or give one to a crystal that really has none."], "caution": "Some of these results are doubtful; see the notes after them.", "values": {"surface_energy_J_per_m2": 1.76, "ionisation_energy_eV": 4.45, "electron_affinity_eV": 3.85, "ionisation_energy_hse06_eV": 4.83, "electron_affinity_hse06_eV": 3.66, "gap_at_face_eV": 0.6, "tensile_surface_stress_averaged_over_directions_N_per_m": -0.7, "outer_atoms_move_out_from_slab_middle_A": {"O": {"least": -0.04, "greatest": 0.81}, "Ti": {"least": -0.4, "greatest": -0.15}, "V": {"least": -0.26, "greatest": -0.07}}, "moment_within_spheres_of_topmost_atoms_μB": {"V": {"least": 1.23, "greatest": 2.03}}, "their_moment_within_spheres_in_the_crystal_μB": {"V": 2.01}}, "structure": {"cell": {"a": 10.082, "b": 5.119, "c": 7.095, "beta": 110.76}, "sites": [["Ti", "8f", 0.1321, 0.4853, 0.2159], ["V", "4a", 0, 0, 0], ["O", "4e", 0, 0.2132, 0.25], ["O", "8f", 0.0845, 0.3533, 0.9427], ["O", "8f", 0.1953, 0.1714, 0.6639]], "relaxed_in": "r²SCAN+U (U = 1.4 eV on Ti and 1 eV on V)", "starting_structure": "a calculated one from the Open Quantum Materials Database", "slab": {"atoms": 192, "thickness_A": 17.5, "surface_cell": {"a": 10.38, "b": 11.29, "gamma": 90.0}}}, "ground_state": {"method": "r²SCAN+U", "program": "dft", "energy_above_hull_meV_per_atom": 11, "magnetic_order": "antiferromagnetic"}, "notes_on_the_results": {"notes": ["Relaxing moves O atoms by up to 1.4 Å, so the values are of a face that has rearranged, and may no longer end as it was cut."]}, "run_times": {"this_property": ["The learned potential PET-OMat, first guess at the structure, which DFT may not use (32 atoms): 8 s on 4 vCPUs (Intel Xeon).", "The learned potential PET-OMat, screening and relaxations of candidate slabs, 5 runs: from 8 s (at most 96 atoms) to 7.5 min (at most 200 atoms, 7 faces) on 16 vCPUs, summing to 16 min.", "r²SCAN+U single point, 17 runs (spin-polarised): from 28 s (32 atoms, 96 k-points) to 12 min (160 atoms, 12 k-points, cell with vacuum) on 16 vCPUs (AMD EPYC), summing to 67 min.", "r²SCAN+U single point, 2 runs (spin-polarised, cell with vacuum): 7.0 min (96 atoms, 60 k-points) and 7.5 min (192 atoms, 9 k-points) on 32 vCPUs (AMD EPYC).", "r²SCAN+U relaxation in a fixed cell, 5 runs (spin-polarised, cell with vacuum): from 5.6 min (64 atoms, 12 k-points, 9 steps) to 8.9 min (96 atoms, 12 k-points, 8 steps) on 16 vCPUs (AMD EPYC), summing to 36 min.", "r²SCAN+U relaxation in a fixed cell, 3 runs (spin-polarised, cell with vacuum): from 6.9 min (160 atoms, 12 k-points, 5 steps) to 18 min (160 atoms, 12 k-points, 6 steps) on 32 vCPUs (AMD EPYC), summing to 37 min.", "r²SCAN+U single point with band energies, 5 runs (spin-polarised): from 13 s (32 atoms, 24 k-points, bands at 1 k-point) to 29 min (160 atoms, 12 k-points, bands at 17 k-points, cell with vacuum) on 16 vCPUs (AMD EPYC), summing to 55 min.", "r²SCAN+U single point with band energies (192 atoms, 9 k-points, bands at 14 k-points, spin-polarised, cell with vacuum): 13 min on 32 vCPUs (AMD EPYC).", "HSE06 single point with band energies (32 atoms, 24 k-points, bands at 6 k-points, spin-polarised): 88 s on 16 vCPUs (AMD EPYC).", "HSE06 single point, 2 runs (spin-polarised, cell with vacuum): 2.4 h (96 atoms, 6 k-points) and 7.1 h (128 atoms, 4 k-points) on 32 vCPUs.", "HSE06 single point (64 atoms, 6 k-points, spin-polarised, cell with vacuum): 2.2 h on 16 vCPUs (AMD EPYC).", "HSE06 single point, unfinished (96 atoms, 6 k-points, spin-polarised, cell with vacuum): 20 h on 32 vCPUs (AMD EPYC).", "Together these used 1059 vCPU-hours.", "These runs were for 4 cuts of its faces together."]}}